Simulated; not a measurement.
{"formula": "YMn4Ge6", "space_group": "I-42m", "property": "orbital make-up of the electronic states", "method": {"name": "r²SCAN, with Löwdin's projections of the states", "program": "our DFT code", "known_error": "In our tests on 61 crystals, our DFT code and VASP agreed within 0.05 eV on a centre and 1 point on a share nine times in ten, but another choice of orbitals often changes a share by 10 to 60% of itself, and typically moves a centre by 0.1 eV, or by 0.3 for an early metal's d and 0.7 for a metal's p."}, "notes": ["Our DFT code projects the states on free atoms' orbitals, made orthogonal by Löwdin's method, and our own script averages over energy, so counts and shares are approximate.", "A shell's centre is the mean energy of the middle 80% of its filled states, over all its element's atoms, and its marks are the means around their 10% and 90% points. Its count includes its share of the bonds, so a formally empty shell has one too.", "Energies are from the Fermi level, and states are counted down to −12 eV, or −17 for Y 4d, Ge 4s and Ge 4p. A shell may have gaps between its marks, so its centre is a mean and needn't be a level. Weight in a distant band can pull a mark far out, and the centre too.", "Densities of states are of both spins, and are converged to about 5%, except beside narrow peaks and in dips. Those at the Fermi level are averaged over about 0.1 eV, so beside a steep edge they take in its tail.", "The rest of the states lies in shells that aren't named, such as most elements' outer s, or in no orbital, as between the atoms. Most metals' empty p shells aren't projected on, so their neighbours' counts and shares take in part of that weight.", "The d shell of Y is wide enough to take in part of the neighbours' states, so its weight in the filled states and at the Fermi level can be too high.", "The remaining notes are on the crystal's structure and ground state.", "r²SCAN can give a metal moments that are too large, or that the real one lacks, and can choose the wrong order."], "caution": "The crystal's structure or ground state is in some doubt; see the notes after the results.", "structure": {"cell": {"a": 6.449, "c": 8.828}, "sites": [["Y", "2a", 0, 0, 0], ["Mn", "8i", 0.1586, 0.1586, 0.4172], ["Ge", "4c", 0, 0.5, 0], ["Ge", "8i", 0.1955, 0.1955, 0.6986]], "relaxed_in": "r²SCAN", "starting_structure": "a calculated one from the Open Quantum Materials Database"}, "values": {"filled_shells": {"Y 4d": {"electrons_per_atom": 2.1, "centre_eV": -2.96, "lower_mark_eV": -8.9, "upper_mark_eV": -0.6}, "Mn 3d": {"electrons_per_atom": 5.9, "centre_eV": -2.35, "lower_mark_eV": -4.6, "upper_mark_eV": -0.7}, "Ge 4s": {"electrons_per_atom": 1.5, "centre_eV": -8.78, "lower_mark_eV": -11.1, "upper_mark_eV": -3.9}, "Ge 4p": {"electrons_per_atom": 2.8, "centre_eV": -3.43, "lower_mark_eV": -7.5, "upper_mark_eV": -1.1}}, "states_at_the_fermi_level_per_eV_per_atom": 0.3, "mean_states_per_eV_per_atom_in_ranges_from_the_fermi_level": {"−1.5 to 0 eV": 0.65, "−0.3 to 0 eV": 0.35, "0 to 0.3 eV": 0.52, "0 to 1.5 eV": 0.58}, "shares_at_the_fermi_level_percent": {"Mn 3d": 59, "Ge 4p": 27, "Y 4d": 6, "Ge 4s": 4, "the rest": 4}, "states_at_the_fermi_level_per_eV_per_atom_of_its_element": {"Y 4d": 0.2, "Mn 3d": 0.49, "Ge 4s": 0.02, "Ge 4p": 0.15}}, "ground_state": {"method": "r²SCAN", "program": "our DFT code", "energy_above_hull_meV_per_atom": 189, "magnetic_order": "antiferromagnetic"}, "notes_on_the_results": {"notes": ["Within 1.5 eV of the Fermi level the density of states, per eV and atom and averaged over about 0.1 eV, is highest (0.91) at −1.45 eV. Within 1.5 eV of the Fermi level it is lowest (0.30) at the Fermi level.", "The remaining notes are on the crystal's structure and ground state.", "In its magnetic order, a distortion shifts atoms by up to 0.04 Å, which is averaged out in the structure that is given."]}, "run_times": {"this_property": ["Our DFT code, r²SCAN single point with density of states (22 atoms, 144 k-points, 968-point k-mesh for the density of states, spin-polarised): 4.5 min on 16 vCPUs (Intel Xeon)."]}}